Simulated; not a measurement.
{"formula": "Mg2Cd2TeSe3", "space_group": "C2", "property": "spin–orbit splittings at the band edges", "method": {"name": "r²SCAN with spin–orbit coupling", "program": "dft", "known_error": "In our tests on 11 semiconductors with no atom heavier than tellurium, r²SCAN's split-off energies were typically 5% under the measured ones (in Carrier and Wei, arXiv:cond-mat/0403409), while its gaps are usually too narrow, and its spin splittings have had only one test against measurement (Sakano et al., arXiv:1205.3005)."}, "notes": ["The bands, and so the gap, were made self-consistent with spin–orbit coupling, with no atom moved.", "The remaining notes are on the crystal's structure and ground state.", "The gap in r²SCAN+rVV10 is typically 20 to 30% too narrow, by our tests.", "With spin–orbit coupling a gap in r²SCAN+rVV10 is usually too narrow, so it needn't be nearer the real one than the gap without."], "values": {"r²SCAN_gap_without_the_coupling_eV": 2.02, "r²SCAN_gap_with_the_coupling_eV": 1.87, "valence_top_at": "Γ", "conduction_bottom_at": "Γ", "valence_split_off_energy_eV": 0.51, "valence_spin_splitting_meV": 0, "valence_spin_splitting_coefficient_α_eV_Å": 0.12, "conduction_spin_splitting_meV": 0, "conduction_spin_splitting_coefficient_α_eV_Å": 0.09}, "structure": {"cell": {"a": 13.672, "b": 6.128, "c": 6.129, "beta": 116.44}, "sites": [["Mg", "4c", 0.132, 0, 0.3975], ["Cd", "4c", 0.128, 0.4753, 0.8691], ["Te", "2a", 0, 0.7496, 0], ["Se", "2b", 0, 0.2245, 0.5], ["Se", "4c", 0.25, 0.2359, 0.2595]], "relaxed_in": "r²SCAN+rVV10", "starting_structure": "a calculated one from the Open Quantum Materials Database"}, "ground_state": {"method": "r²SCAN+rVV10", "program": "dft", "energy_above_hull_meV_per_atom": 49, "magnetic_order": "none"}, "notes_on_the_results": {"notes": ["Without the coupling, the valence edge at Γ has three levels within 70 meV. With it, the second pair of levels there lies 43 meV lower than the first, and the third 539 meV lower. That fits one threefold level which the crystal field has split, with a split-off energy of 515 meV, though the levels' orbitals weren't examined.", "Without the coupling, the conduction edge isn't a threefold level that lies clear of the other bands, so it gets no split-off energy.", "Spins at the valence edge: the band's two branches lie within 1 meV of each other. Near Γ they part by 2αk, with a linear coefficient α of 0.12 eV Å roughly along [1 0 3] and 0.05 across it. The spins keep mostly to one axis, along [2 0 −3]. Their component along it makes up 95% of their squared length, with each direction of k weighted by its splitting squared. By the same measure, Rashba's pattern makes up 67%. But the spin–orbit field that splits the branches keeps less to one axis than the spins do, since they follow it more fully along some axes than along others. The field's share, which is the largest α² over the sum of α² along α's three principal axes, is 83%, and counts as the overall share.", "Spins at the conduction edge: the band's two branches lie within 1 meV of each other. Near Γ they part by 2αk, with a linear coefficient α of 0.09 eV Å across [0 1 0] and next to nothing along it. The spins circle round the point at right angles to k, in Rashba's pattern. Their component along any one axis makes up at most 63% of their squared length, with each direction of k weighted by its splitting squared. By the same measure, Rashba's pattern makes up 97%."]}, "run_times": {"this_property": ["r²SCAN single point, 2 runs (8 atoms): 8 s (36 k-points) and 30 s (200 k-points) on 4 vCPUs.", "r²SCAN single point with band energies (8 atoms, 36 k-points, bands at 106 k-points): 9 s on 16 vCPUs (AMD EPYC).", "r²SCAN single point with band energies (8 atoms, 36 k-points, bands at 5 k-points): 13 s on 4 vCPUs (Intel Xeon 6975P-C).", "r²SCAN+SOC single point with band energies (8 atoms, 36 k-points, with a search for the band edges over many further k-points): 36 s on 16 vCPUs (AMD EPYC).", "Together these used 15 vCPU-minutes."]}}